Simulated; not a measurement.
{"formula": "Y6WO12", "space_group": "R-3", "property": "Seebeck coefficient against doping and temperature", "of": {"carriers": "electrons"}, "method": {"name": "Boltzmann equation at a constant relaxation time, on HSE06's bands with spin–orbit coupling, as our own script fitted them to its levels and r²SCAN's", "program": "The DFT code and BoltzTraP2 26.3.1", "known_error": "In our only tests with gaps over 1 eV in r²SCAN, on three oxides and TiCoSb, whose gaps reach 2.2 eV, it fell short of all 14 measured coefficients, typically by a third."}, "notes": ["BoltzTraP2 interpolated the bands from 164 k-points that symmetry leaves distinct, and misses further points near the edges by about 1 meV.", "Each mass is that of one parabolic band with as many electrons and the same conductivity or Seebeck coefficient.", "The values without an axis are for grains of all orientations side by side.", "While one sign of carrier conducts, the coefficient depends on how the relaxation time changes with energy, and not on its length. The second set of values has scattering in proportion to the density of states, which in doped crystals missed measurements by more, nearly always falling short, and sometimes had the wrong sign.", "The highest power factor is sought among the dopings of 10¹⁷ to 10²¹ per cm³ that give the coefficient the carriers' own sign, and leave the Fermi level within 0.5 eV of the gap.", "Doping only moves the Fermi level in the static crystal's bands, which is crude at 10²¹ per cm³. Phonon drag and polarons are left out, and whether the crystal can be so doped or so heated isn't calculated.", "The remaining notes are on the crystal's structure and ground state.", "In a wide-gap oxide of Ti, V, Nb, Ta, Mo or W, the gap in r²SCAN is typically 0 to 15% below the measured edge of absorption, by our tests."], "caution": "Some of these results are doubtful; see the notes after them.", "structure": {"cell": {"a": 9.762, "c": 9.323}, "sites": [["Y", "18f", 0.0419, 0.2546, 0.6439], ["W", "3a", 0, 0, 0], ["O", "18f", 0.0318, 0.2234, 0.4002], ["O", "18f", 0.0377, 0.1825, 0.8878]], "relaxed_in": "r²SCAN", "starting_structure": "a measured one from the Crystallography Open Database"}, "values": {"net_doping_per_cm3": [1e+18, 1e+19, 1e+20, 1e+21], "seebeck_coefficient_microvolt_per_K": {"300 K": [-746, -548, -348, -141], "600 K": [-772, -573, -374, -169], "900 K": [-791, -592, -394, -191]}, "seebeck_coefficient_with_scattering_by_density_of_states_microvolt_per_K": {"300 K": [-731, -533, -334, -128], "600 K": [-768, -570, -371, -167], "900 K": [-792, -593, -394, -193]}, "seebeck_coefficient_by_axis_microvolt_per_K": {"a": {"300 K": [-755, -556, -357, -151], "600 K": [-776, -578, -379, -174], "900 K": [-792, -594, -395, -192]}, "c": {"300 K": [-739, -540, -341, -133], "600 K": [-767, -569, -370, -165], "900 K": [-790, -591, -392, -190]}}, "conductivity_over_relaxation_time_1e18_per_ohm_m_s": {"300 K": [0.0018, 0.018, 0.17, 1.5], "600 K": [0.00089, 0.0089, 0.088, 0.76], "900 K": [0.00058, 0.0058, 0.058, 0.51]}, "conductivity_over_relaxation_time_by_axis_1e18_per_ohm_m_s": {"a": {"300 K": [0.0012, 0.012, 0.12, 1.0], "600 K": [0.00064, 0.0064, 0.063, 0.55], "900 K": [0.00042, 0.0042, 0.042, 0.38]}, "c": {"300 K": [0.0029, 0.029, 0.29, 2.4], "600 K": [0.0014, 0.014, 0.14, 1.2], "900 K": [0.0009, 0.009, 0.089, 0.79]}}, "fermi_level_above_the_conduction_band_bottom_eV": {"300 K": [-0.19, -0.13, -0.07, -0.01], "600 K": [-0.42, -0.3, -0.18, -0.06], "900 K": [-0.66, -0.48, -0.3, -0.11]}, "conductivity_mass_in_electron_masses": {"300 K": [16, 16, 16, 19], "600 K": [32, 32, 32, 37], "900 K": [48, 48, 49, 55]}, "seebeck_mass_in_electron_masses": {"300 K": [7.1, 7.1, 6.9, 5.6], "600 K": [4.3, 4.3, 4.2, 3.6], "900 K": [3.3, 3.3, 3.3, 3.0]}, "highest_power_factor_over_relaxation_time_1e10_W_per_m_K2_s": {"300 K": 3.5, "600 K": 2.3, "900 K": 1.9}, "doping_at_that_power_factor_per_cm3": {"300 K": 5e+20, "600 K": 7e+20, "900 K": 9e+20}, "seebeck_coefficient_at_that_power_factor_microvolt_per_K": {"300 K": -206, "600 K": -204, "900 K": -201}, "gap_of_these_bands_eV": 4.47}, "ground_state": {"method": "r²SCAN", "program": "dft", "energy_above_hull_meV_per_atom": 0, "magnetic_order": "none"}, "notes_on_the_results": {"notes": ["The electrons are so heavy that they may hop rather than move in bands, which the calculation assumes.", "The bands are r²SCAN's, corrected by a fit to HSE06's own levels at 36 k-points. Near the edges the fit misses a point that is left out of it by about 3 meV, on average.", "The bands have a gap of 4.47 eV, against a gap of 3.40 eV in r²SCAN with spin–orbit coupling.", "Within 0.3 eV of their bottom, the conduction bands have minima at the zone-boundary point k = (0.5, 0.5, 0) (one valley), at Γ (one valley, 0.16 eV higher) and at the zone-boundary point k = (0, 1, 0.5) (one valley, 0.19 eV higher). Here k is in the reciprocal axes of the conventional cell. Valleys with a barrier of under 15 meV between them count as one."]}, "run_times": {"this_property": ["r²SCAN+SOC single point with band energies, 5 runs (19 atoms, 54 k-points): from 43 s (bands at 6 k-points) to 2.5 min (bands at 76 k-points) on 16 vCPUs, summing to 6.9 min.", "Gaussian-process model of a hybrid's correction to the bands, 3 runs: 2 s each on 4 vCPUs (Intel Xeon), summing to 6 s.", "HSE06+SOC single point with band energies, 4 runs (19 atoms, 3×3×3 k-mesh, light settings): from 3.2 min (bands at 6 k-points) to 14 min (bands at 9 k-points) on 32 vCPUs (AMD EPYC), summing to 26 min.", "BoltzTraP2, band interpolation and Boltzmann transport (19 atoms, 15 bands, 164 irreducible k-points): 5 s on 4 vCPUs (Intel Xeon).", "BoltzTraP2, band interpolation and search for valleys (19 atoms, 15 bands, 164 irreducible k-points): 2 s on 4 vCPUs (Intel Xeon).", "Together these used 16 vCPU-hours."]}}